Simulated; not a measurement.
{"formula": "Rb2SnS3", "space_group": "P-1", "property": "electric field gradients and quadrupole couplings", "method": {"name": "r²SCAN+rVV10", "program": "dft", "known_error": "In our tests on 74 crystals, 83 quadrupole couplings of various elements lay typically 10% from the measured ones, and within 25% four times in five, though small ones can be far off."}, "notes": ["The gradients are for atoms at rest. Vzz is the tensor's principal value of largest size. A coupling is the size of eQVzz/h, for the isotope's tabulated quadrupole moment Q (Stone, IAEA, INDC(NDS)-0833, 2021). A site's number counts its element's sites in the structure's order.", "Spin–orbit coupling is left out, which can move the gradients at and beside Sn. In our tests it moved some heavy elements' by next to nothing, and Bi's in Bi₂Se₃ by over half.", "The remaining notes are on the crystal's structure and ground state.", "The gap in r²SCAN+rVV10 is typically 20 to 30% too narrow, by our tests."], "caution": "Some of these results are doubtful; see the notes after them.", "structure": {"cell": {"a": 6.92, "b": 7.627, "c": 8.519, "alpha": 74.32, "beta": 71.17, "gamma": 66.33}, "sites": [["Rb", "2i", 0.0824, 0.2036, 0.1354], ["Rb", "2i", 0.3512, 0.5424, 0.309], ["Sn", "2i", 0.3603, 0.062, 0.6929], ["S", "2i", 0.1576, 0.386, 0.7223], ["S", "2i", 0.274, 0.9507, 0.4831], ["S", "2i", 0.3775, 0.8186, 0.9293]], "relaxed_in": "r²SCAN+rVV10", "starting_structure": "a calculated one from the Alexandria database"}, "values": {"sites": {"Rb1": {"Vzz_1e21_V_per_m2": 2.46, "asymmetry": 0.29, "Vzz_axis": "at 51° to its shortest bond (to S)", "isotope": "87Rb", "quadrupole_coupling_size_MHz": 7.94, "highest_NQR_line_MHz": 4.03}, "Rb2": {"Vzz_1e21_V_per_m2": 2.55, "asymmetry": 0.97, "isotope": "87Rb", "quadrupole_coupling_size_MHz": 8.24, "highest_NQR_line_MHz": 4.72}, "Sn": {"Vzz_1e21_V_per_m2": -14.5, "asymmetry": 0.92}, "S1": {"Vzz_1e21_V_per_m2": 16.1, "asymmetry": 0.13, "isotope": "33S", "quadrupole_coupling_size_MHz": 27.0, "highest_NQR_line_MHz": 13.6}, "S2": {"Vzz_1e21_V_per_m2": -12.7, "asymmetry": 0.49, "isotope": "33S", "quadrupole_coupling_size_MHz": 21.3, "highest_NQR_line_MHz": 11.1}, "S3": {"Vzz_1e21_V_per_m2": 16.4, "asymmetry": 0.09, "isotope": "33S", "quadrupole_coupling_size_MHz": 27.5, "highest_NQR_line_MHz": 13.8}}}, "ground_state": {"method": "r²SCAN+rVV10", "program": "dft", "energy_above_hull_meV_per_atom": 0, "magnetic_order": "none"}, "notes_on_the_results": {"notes": ["Where the asymmetry is near 1, Vzz's sign and axis say little."]}, "run_times": {"this_property": ["r²SCAN+rVV10 single point with electric field gradients (12 atoms, 120 k-points): 6 s on 16 vCPUs (AMD EPYC)."]}}